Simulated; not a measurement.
{"what": "The least recoil energy that knocks F off a surface, as in sputtering and in the ion step of plasma atomic layer etching", "surface": "bare Ge(100), with buckled dimers (p(2×2)), then modified (added F: 20 in the cell, or 15.6 per nm²)", "kick": "It's given to the F atom, along the outward normal.", "series": "Other records change the material, its ending, the modifier, its coverage, the kicked atoms or the angle.", "method": "Born–Oppenheimer molecular dynamics in plane-wave PAW DFT, with r²SCAN in VASP, a cutoff of 400 eV and no dipole correction. It has a shifted 2×2 mesh, Gaussian smearing of 0.08 eV, whose free energy it follows, and the PAW files F, Ge and H.", "search": "The kicked atoms are given one common velocity, and the rest start still, at 0 K. Velocity Verlet moves them on VASP's forces, with no thermostat and a time step that keeps each move under about 0.1 Å. As bonds stretch, the electrons are solved again from spin-polarised starts, and a lower state is taken. A trial near the threshold then goes back to about where that state became the lower. The energy that it still gains is added to the outward motion of the kicked atoms and their ligands. A trial ends once the leading atom has turned back, or has come clear, with whatever it carries, by 2.5 Å more than the covalent radii's sum and at least 4 Å, or by 0.8 Å less once it's over the whole slab and pulled by under 0.2 eV/Å. One that does neither in 1.6 ps or 700 steps, or that nears the slab's next image, counts as not leaving. One that is clear counts as leaving if it has energy to spare. That is its kinetic energy along the normal, less the binding that remains and the numerical drift of the total energy, of which a hot molecule, or one with atoms that weren't kicked, is charged only its rise's share. The binding comes from the slab and the fragment calculated apart, each neutral and as it stands. Kicks are tried until one that takes it off and one that doesn't lie within 6%. That assumes that a stronger kick never does less, which can fail where the atom runs into others or can take them with it. Where that seemed likely, a weaker kick was tried too.", "limits": "This is one site and one direction, and counts only the first flight. What leaves is taken to be neutral, and the electrons stay in their lowest state that was found. Their total spin is free to change, which a real flight may be too quick for, and would then cost more. There are no vibrations, which would spread the threshold, and no spin–orbit coupling, which would lower it for a heavy open-shell atom. It isn't the ion energy at which sputtering begins, since an ion passes on only part of its energy, and that has to be turned outwards.", "check_against_measurements": "Three thresholds in r²SCAN were checked against electron-beam damage. A threshold's largest part is the energy to free an atom, which was checked by 24 elements' cohesive energies, without zero-point or spin–orbit terms. In r²SCAN those are a mean of 0.36 eV (6%) off, and the differences between elements 0.51 eV (25%), of which 94% have the right sign. The three thresholds meet the marks that were set beforehand, but those differences miss theirs, of 20%, so a comparison between elemental solids is rough. Its bonds to other elements weren't checked.", "slab": "F₂₀Ge₅₆H₁₆, over 128 Å². The slab was cut from the bulk crystal, with 7 atomic layers and an H-capped back. The lowest 2 layers and their H are held. Of the surface before its modification: The p(2×2) buckling stands in for the real face's closely related c(4×2). The modified layer is the lowest, in r²SCAN+rVV10 in our DFT code, of those that learned potentials proposed after 15,401 trial structures. A plasma leaves a layer that is less ordered, and often thicker. Its lattice is r²SCAN+rVV10's, from our DFT code. Its free atoms were relaxed in r²SCAN in VASP, to a largest force of 0.04 eV/Å.", "threshold_in_r²SCAN": {"eV": 6.01, "between_eV": [5.85, 6.172], "found": "as the middle of those two kicks, to within 2.7%", "the_F_leaves_just_above_it_as": "F₃Ge"}, "the_kicked_atoms": {"about": "In r²SCAN, before the kick. Bonds are judged by distance, up to 1.25 times the covalent radii's sum, but none is counted between a compound's cations, and only one for an H on a non-metal. Bader's charges scatter by about 0.1 e between like atoms, and divide a bond between the host's own atoms unreliably.", "kicked_mass_Da": 19.0, "depth_of_the_F_under_the_highest_atom_Å": 0.0, "bonds_to_the_rest_Å": {"F–Ge": [1.72]}, "Bader_charges_e": {"the_kicked_F": -0.62, "mean_of_the_atoms_that_hold_it": {"Ge": 1.82}}, "the_slab's_gap_on_these_k_points_eV": 1.64}, "frozen_removal_energy": {"about": "The energy to take the kicked atoms far away with every atom frozen, theirs and the slab's, as single points on the r²SCAN structure. The slab and the free atoms are each neutral, and each the lowest that a few starting spins led to. The other methods start from r²SCAN's electronic states, and only rVV10 has long-range dispersion. Nothing relaxes, so it's more than a desorption energy.", "eV": {"r²SCAN": 5.03, "r²SCAN+rVV10": 5.08, "PBEsol": 5.28, "RPBE": 4.69, "HSE06": 4.83}, "the_methods": "agree that it costs energy", "spread_eV": 0.6, "spread_%_of_r²SCAN's": 11.9, "moments_in_r²SCAN_μB": {"free F": 1, "the slab that is left": 1.0}}, "trials_in_r²SCAN": [{"kick_eV": 4.972, "outcome": "the F turned back", "after_fs": 332, "steps_calculated": 126, "highest_rise_Å": 2.26, "gained_by_changes_of_spin_state_eV": 0.03, "drift_of_the_total_energy_%_of_the_kick": 4.0}, {"kick_eV": 5.85, "outcome": "F₂Ge comes clear, but would fall back", "after_fs": 541, "steps_calculated": 201, "highest_rise_Å": 3.01, "kinetic_energy_along_the_normal_eV": 0.07, "binding_that_remains_eV": 0.11, "spare_eV": -0.05, "gained_by_changes_of_spin_state_eV": 0.02, "drift_of_the_total_energy_%_of_the_kick": 1.2}, {"kick_eV": 6.172, "outcome": "F₃Ge leaves", "after_fs": 365, "steps_calculated": 136, "highest_rise_Å": 3.36, "kinetic_energy_along_the_normal_eV": 0.63, "binding_that_remains_eV": 0.06, "spare_eV": 0.54, "gained_by_changes_of_spin_state_eV": 0.01, "drift_of_the_total_energy_%_of_the_kick": 1.5}, {"kick_eV": 6.345, "outcome": "F comes clear, too slowly to leave by itself, but its GeF₂ is rising too, so they probably leave together", "after_fs": 91, "steps_calculated": 44, "highest_rise_Å": 3.36, "kinetic_energy_along_the_normal_eV": 0.35, "binding_that_remains_eV": 0.4, "spare_eV": -0.12, "gained_by_changes_of_spin_state_eV": 0.02, "drift_of_the_total_energy_%_of_the_kick": 1.1}, {"kick_eV": 6.694, "outcome": "F leaves", "after_fs": 66, "steps_calculated": 38, "highest_rise_Å": 3.12, "kinetic_energy_along_the_normal_eV": 0.92, "binding_that_remains_eV": 0.31, "spare_eV": 0.56, "gained_by_changes_of_spin_state_eV": 0.02, "drift_of_the_total_energy_%_of_the_kick": 0.9}, {"kick_eV": 7.335, "outcome": "F leaves", "after_fs": 56, "steps_calculated": 37, "highest_rise_Å": 3.15, "kinetic_energy_along_the_normal_eV": 1.74, "binding_that_remains_eV": 0.25, "spare_eV": 1.44, "gained_by_changes_of_spin_state_eV": 0.01, "drift_of_the_total_energy_%_of_the_kick": 0.7}], "the_slowest_flight_that_left": {"about": "In r²SCAN, after the kick of 6.172 eV. The rise, the kinetic energy and the pull are along the normal, for the centre of mass of the kicked atoms with any ligands that hung on them, less any that have broken away. Their moment is that within the PAW spheres, which hold only part of it.", "columns": ["fs", "rise_Å", "kinetic_energy_eV", "the_cell's_potential_energy_eV", "pull_back_eV_per_Å", "moment_μB"], "rows": [[7.04, 0.54, 4.93, 1.19, 3.48, 0.0], [15.28, 1.06, 3.13, 2.67, 3.19, 0.0], [25.5, 1.56, 1.74, 3.61, 2.16, 0.35], [38.17, 2.01, 0.96, 4.09, 1.31, 0.51], [58.99, 2.55, 0.43, 4.5, 0.74, 0.59], [87.43, 3.01, 0.15, 4.76, 0.51, 0.57]], "as_F₃Ge_comes_clear": {"angle_from_the_normal_deg": 34, "kinetic_energy_of_its_sideways_motion_eV": 0.3, "kinetic_energy_of_its_rotation_and_vibration_eV": 0.25, "kinetic_energy_of_the_slab_eV": 0.25, "largest_move_of_an_atom_of_the_slab_Å": 1.02}}, "least_energy_of_a_particle_that_could_give_the_kick": {"about": "By the kinematics of one elastic head-on collision, from the r²SCAN threshold. They hold only for one direct hit from behind the atom, as by an electron that has crossed a thin foil, and aren't thresholds for a plasma's ions.", "an_ion_eV": {"He": 10.5, "Ne": 6.02, "Ar": 6.88, "Kr": 9.97, "Xe": 13.6}, "an_electron_keV": 49.6}, "tests_of_the_method": {"The frozen removal energy in r²SCAN on a Γ-centred 3×3 mesh": {"eV": 5.03, "difference_eV": 0.0, "difference_%": 0.0}}, "structure": {"about": "In Å, with atoms counted from 0.", "cell": [[11.313, 0.0, 0.0], [0.0, 11.313, 0.0], [0.0, 0.0, 25.3]], "symbols": ["Ge", "Ge", "Ge", "Ge", "Ge", "Ge", "Ge", "Ge", "Ge", "Ge", "Ge", "Ge", "Ge", "Ge", "Ge", "Ge", "H", "H", "H", "H", "H", "H", "H", "H", "H", "H", "H", "H", "H", "H", "H", "H", "Ge", "Ge", "Ge", "Ge", "Ge", "Ge", "Ge", "Ge", "Ge", "Ge", "Ge", "Ge", "Ge", "Ge", "F", "Ge", "Ge", "Ge", "Ge", "Ge", "Ge", "Ge", "Ge", "Ge", "Ge", "Ge", "Ge", "Ge", "Ge", "Ge", "Ge", "Ge", "Ge", "F", "F", "F", "F", "F", "F", "Ge", "Ge", "Ge", "Ge", "Ge", "Ge", "Ge", "Ge", "F", "F", "F", "F", "F", "F", "F", "F", "F", "F", "F", "F", "F"], "positions": [[8.485, 5.657, 2.938], [0.0, 8.485, 2.938], [8.485, 0.0, 2.938], [0.0, 2.828, 2.938], [2.828, 5.657, 2.938], [5.657, 8.485, 2.938], [2.828, 0.0, 2.938], [5.657, 2.828, 2.938], [9.899, 4.243, 4.352], [1.414, 7.071, 4.352], [9.899, 9.899, 4.352], [1.414, 1.414, 4.352], [4.243, 4.243, 4.352], [7.071, 7.071, 4.352], [4.243, 9.899, 4.352], [7.071, 1.414, 4.352], [7.63, 4.815, 2.007], [9.34, 6.498, 2.007], [0.842, 9.34, 2.007], [10.472, 7.63, 2.007], [7.648, 10.459, 2.0], [9.322, 0.855, 2.0], [10.459, 1.992, 2.0], [0.855, 3.665, 2.0], [1.992, 4.802, 2.0], [3.665, 6.511, 2.0], [4.802, 7.648, 2.0], [6.511, 9.322, 2.0], [1.974, 10.472, 2.007], [3.683, 0.842, 2.007], [4.815, 1.974, 2.007], [6.498, 3.683, 2.007], [-0.001, 5.651, 5.688], [2.837, 8.485, 5.815], [11.315, 0.003, 5.778], [2.828, 2.823, 5.766], [1.37, 4.274, 7.111], [4.268, 7.055, 7.247], [1.397, 9.922, 7.233], [4.277, 1.359, 7.112], [2.73, 5.676, 8.579], [5.648, 8.574, 8.624], [2.842, 0.053, 8.613], [7.566, 7.624, 9.824], [4.204, 9.959, 10.077], [6.98, 1.444, 10.027], [2.994, 8.29, 13.016], [-5.657, -0.006, 5.688], [-2.819, 2.829, 5.815], [5.658, -5.654, 5.778], [-2.829, -2.834, 5.766], [-4.287, -1.383, 7.111], [-1.388, 1.399, 7.247], [-4.26, 4.265, 7.233], [-1.38, -4.298, 7.112], [-2.927, 0.019, 8.579], [-0.009, 2.917, 8.624], [-2.814, -5.603, 8.613], [-0.074, -2.837, 8.565], [-1.994, -1.896, 9.76], [1.91, 1.967, 9.824], [-1.453, 4.302, 10.077], [1.323, -4.213, 10.027], [-0.84, -1.418, 11.822], [0.162, -5.816, 11.427], [-0.183, -5.456, 13.08], [0.166, -2.798, 12.25], [2.777, -0.05, 12.464], [0.55, -0.491, 11.144], [8.862, 8.204, 12.848], [7.078, 9.899, 11.651], [5.583, 2.82, 8.565], [3.663, 3.761, 9.76], [4.816, 4.24, 11.823], [7.62, 7.132, 12.181], [5.819, -0.16, 11.426], [8.71, 2.556, 11.291], [1.962, 1.476, 12.181], [3.053, -3.1, 11.291], [-2.662, 2.632, 13.016], [-4.991, -4.046, 13.303], [0.666, 1.612, 13.302], [5.473, 0.201, 13.08], [4.44, 5.044, 13.288], [4.286, 6.921, 11.076], [5.824, 2.859, 12.25], [6.207, 5.167, 11.145], [8.435, 5.606, 12.464], [3.206, 2.548, 12.847], [-1.217, -0.612, 13.288], [9.943, 1.264, 11.074], [1.422, 4.242, 11.651]], "held_atoms": [0, 1, 2, 3, 4, 5, 6, 7, 8, 9, 10, 11, 12, 13, 14, 15, 16, 17, 18, 19, 20, 21, 22, 23, 24, 25, 26, 27, 28, 29, 30, 31], "kicked_atoms": [80], "direction_of_the_kick": [0, 0, 1], "moves_of_over_0.2_Å_by_the_end_of_the_trial_at_6.172_eV": {"Ge 43": [-0.07, -0.1, 0.22], "Ge 61": [-0.05, -0.07, -0.23], "Ge 63": [-0.14, 0.11, 0.14], "Ge 64": [-0.19, -0.07, -0.15], "F 65": [-0.9, -0.16, -0.45], "F 66": [-0.54, -0.03, 0.34], "F 68": [0.03, -0.15, 0.29], "F 69": [-0.18, 0.3, 2.75], "Ge 73": [0.2, 0.14, 0.0], "Ge 74": [1.96, -0.03, 4.0], "F 79": [-0.13, 0.28, -0.09], "F 80": [4.58, -0.57, 2.33], "F 81": [0.13, -0.03, 0.18], "F 83": [0.36, 0.13, 0.03], "F 86": [0.31, -0.08, -0.02], "F 87": [-0.41, 0.51, 3.52], "F 89": [-0.3, 0.18, 0.06], "F 91": [-0.21, 0.04, 0.21]}}, "run_times": ["r²SCAN relaxation in VASP (92 atoms): 3,536 s on 32 vCPUs (Intel Xeon).", "single point in VASP (r²SCAN), 10 runs (88 to 92 atoms): 126 to 572 s each on 32 vCPUs (AMD EPYC, Intel Xeon).", "single points of a free atom or molecule in VASP, in several spin states (r²SCAN), 4 runs (1 to 4 atoms): 45 to 184 s each on 16 vCPUs (AMD EPYC, Intel Xeon).", "a leg of a r²SCAN trajectory in VASP, 23 runs (92 atoms): 1,158 to 5,488 s each on 32 vCPUs (AMD EPYC, Intel Xeon).", "single points in VASP (r²SCAN, r²SCAN+rVV10, PBEsol, RPBE), 2 runs (91 to 92 atoms): 355 to 383 s each on 32 vCPUs (AMD EPYC, Intel Xeon).", "single points of a free atom or molecule in VASP, in several spin states (r²SCAN, r²SCAN+rVV10, PBEsol, RPBE) (1 atoms): 59 s on 16 vCPUs (AMD EPYC).", "r²SCAN single point in VASP, with Bader's charges by critic2 (92 atoms): 139 s on 32 vCPUs (AMD EPYC).", "single points in VASP (r²SCAN, HSE06), 2 runs (91 to 92 atoms): 2,179 to 4,093 s each on 32 vCPUs (AMD EPYC).", "single points of a free atom or molecule in VASP, in several spin states (r²SCAN, HSE06) (1 atoms): 47 s on 16 vCPUs (AMD EPYC)."]}